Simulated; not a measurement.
{"molecule": "WOCl", "what": "The cross section and rate for the ionisation of chlorooxotungsten by electrons, with its polarisability, in the gas", "formula": "ClOW", "about": "Each species is calculated as one molecule in vacuum, in its lowest form found. Molecules are chosen to fill series, and some have never been made.", "series": ["The ions of MOCl, in the gas", "The ions of W(O)X, in the gas", "The ions of WOₙCl, in the gas", "The ions of WOClₙ, in the gas"], "method": {"structure": "The lowest form found of the neutral, a quartet, from starts that the learned potential OrbMol-v2 proposed. It was relaxed in ωB97X-D3(BJ), in PySCF.", "cross_section": "The binary-encounter-Bethe (BEB) model of Kim and Rudd (Phys. Rev. A 50, 3954), a formula with no fitted constant, on the binding and kinetic energies of Hartree–Fock orbitals from PySCF 2.15.1. Those are in def2-TZVP. The level with the largest share (97%) of the orbital that ωB97X-D3(BJ)'s ion lacks is moved to ωB97M-V's vertical ionisation energy, as is any that lies above that, and the others keep Hartree–Fock's energies, which are often too deep. The rates depend strongly on those levels, so they're rougher than the peak. It's the total over all the ions that a collision gives, but leaves out excitation followed by autoionisation. Orbitals of like energies are listed together. Atoms beyond Ne have that basis uncontracted, and SBKJC core potentials, after Huo and Kim (Chem. Phys. Lett. 319, 576). Ionisation from those cores is left out.", "on_G₀W₀'s_levels": "The same sum, on ωB97X-D3(BJ)'s orbitals in that basis, with their binding energies from PySCF's G₀W₀ (density-fitted, by analytic continuation), and with no level moved. Each estimates a band of the photoelectron spectrum, without spin–orbit coupling, though beyond about 20 eV a real band often breaks up into satellites. Levels that DFT puts deeper than 40 eV only keep DFT's energies, and are marked so. A level's make-up is Löwdin's, in the free atoms' orbitals. Each spin has levels of its own, which only roughly stand for the ion's multiplets.", "dipole_and_polarisability": "ωB97M-V without its VV10 term, in PySCF, with all electrons in x2c-TZVPPall and diffuse functions. The polarisability is the electronic part alone, from the dipole in small static fields."}, "checks_against_measurements": ["On 1 measured peak cross section of a transition metal's compound, BEB on Hartree–Fock's levels is off by 0.30 Å² (2.0%), but that is too few to judge. BEB on G₀W₀'s levels is off by 9.7%.", "The rates, and the cross sections away from the peak, aren't checked.", "On 23 measured first photoelectron bands of transition metals' compounds (mostly closed shells), G₀W₀ is off by a mean of 0.25 eV (2.6%) and at most 0.7 eV, which passes the limit of 5% that was set beforehand. Their deeper levels aren't checked.", "On 16 measured polarisabilities (of hydrides, halides, three metallocenes and OsO4), ωB97M-V is off by a mean of 0.31 Å³ (3.6%), which passes the limit of 6% that was set beforehand, as do its trends. It had no case like this one, so this counts as unchecked."], "vertical_ionisation_energy_eV": {"ωB97M-V": 9.11, "PBE0-D3(BJ)": 9.18, "r²SCAN-D4": 9.15, "B2GP-PLYP-D3(BJ)": 9.01, "CCSD(T)": 9.09}, "Hartree–Fock_orbitals_[binding_eV,kinetic_eV,electrons]": [[9.9, 28.3, 1, "moved to the ionisation energy"], [11.3, 41.2, 2], [13.0, 31.0, 1], [13.1, 24.2, 2], [13.1, 40.5, 1], [13.5, 41.2, 1], [13.8, 36.8, 1], [13.9, 32.2, 1], [14.6, 41.6, 1], [15.5, 57.3, 2], [16.2, 48.9, 1], [16.2, 56.0, 1], [29.5, 16.6, 2], [32.9, 78.7, 1], [34.8, 83.8, 1], [52.2, 51.3, 2], [54.9, 49.1, 1], [57.5, 49.1, 3], [93.9, 36.9, 1], [96.9, 36.2, 1], [560.2, 794.6, 2]], "BEB_cross_section_Å²": {"10 eV": 0.0793, "12 eV": 0.319, "15 eV": 1.2, "20 eV": 3.3, "30 eV": 6.03, "50 eV": 8.21, "70 eV": 8.73, "100 eV": 8.58, "200 eV": 6.94, "500 eV": 4.15, "1000 eV": 2.54}, "its_peak": {"eV": 77, "Å²": 8.75}, "BEB_rate_coefficient_for_Maxwellian_electrons_m³_per_s": {"kT = 2 eV": {"value": 2.1e-16, "with_the_methods'_highest_and_lowest_ionisation_energies": [2e-16, 2.2e-16]}, "kT = 3 eV": {"value": 1.7e-15, "with_the_methods'_highest_and_lowest_ionisation_energies": [1.7e-15, 1.8e-15]}, "kT = 5 eV": {"value": 1.2e-14, "with_the_methods'_highest_and_lowest_ionisation_energies": [1.1e-14, 1.2e-14]}, "kT = 10 eV": {"value": 6.1e-14, "with_the_methods'_highest_and_lowest_ionisation_energies": [6e-14, 6.1e-14]}}, "on_G₀W₀'s_levels": {"G₀W₀_levels_[binding_eV,kinetic_eV,electrons,make-up]": [[9.1, 30.2, 1, "43% W 6s, 34% W 5d"], [9.5, 43.5, 1, "86% W 5d"], [9.8, 40.3, 1, "80% W 5d"], [12.2, 34.7, 2, "75% Cl 3p, 21% O 2p"], [12.3, 27.0, 1, "84% Cl 3p"], [12.4, 29.8, 1, "71% Cl 3p"], [12.5, 39.0, 1, "54% Cl 3p, 37% O 2p"], [12.8, 38.6, 1, "46% Cl 3p, 35% O 2p"], [13.5, 50.9, 3, "60% O 2p, 27% W 5d"], [13.7, 51.4, 1, "51% O 2p, 28% W 5d"], [14.5, 43.8, 2, "38% Cl 3p, 35% O 2p"], [24.9, 17.1, 2, "90% Cl 3s"], [28.6, 82.1, 2, "80% O 2s"], [48.5, 50.8, 2, "100% W 5p", "DFT's"], [50.8, 49.5, 4, "97% W 5p", "DFT's"], [85.7, 37.2, 2, "98% W 5s", "DFT's"], [523.8, 793.9, 2, "100% O 1s", "DFT's"]], "BEB_cross_section_Å²": {"10 eV": 0.115, "12 eV": 0.539, "15 eV": 1.89, "20 eV": 4.31, "30 eV": 7.3, "50 eV": 9.61, "70 eV": 10.1, "100 eV": 9.85, "200 eV": 7.88, "500 eV": 4.67, "1000 eV": 2.84}, "its_peak": {"eV": 74, "Å²": 10.1}, "BEB_rate_coefficient_for_Maxwellian_electrons_m³_per_s": {"kT = 2 eV": 3.2e-16, "kT = 3 eV": 2.5e-15, "kT = 5 eV": 1.5e-14, "kT = 10 eV": 7.5e-14}, "agreement": "Its first level, at 9.15 eV, is within 1% of ωB97M-V's vertical ionisation energy without its spin–orbit shift. Its peak is 16% above that on Hartree–Fock's levels, and its rate at kT = 3 eV is 45% above theirs."}, "in_ωB97M-V": {"dipole_moment_D": 1.59, "mean_polarisability_Å³": 8.92}, "atoms_in_ωB97X-D3(BJ)_Å": "W 0.000 0.000 0.000; O -0.624 0.389 1.517; Cl 1.108 -1.704 -1.077", "run_times": ["ωB97X-D3(BJ) relaxations of a neutral species, with its vibrations, and its single points in four functionals and with spin–orbit coupling, and its ions at that structure, its Hartree–Fock orbitals and its dipole in small fields, in PySCF (3 atoms): 567 s on 4 vCPUs (AMD EPYC).", "ωB97X-D3(BJ) single points of a neutral and its cation, with the neutral's Hartree–Fock orbitals and G0W0 levels, in PySCF (3 atoms): 33 s on 4 vCPUs (Intel Xeon)."]}